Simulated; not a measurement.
{"formula": "Sr2GaTiO6", "space_group": "Fm-3m", "property": "plasma frequency and Fermi velocity", "method": {"name": "r²SCAN", "program": "The DFT code and BoltzTraP2 26.3.1", "known_error": "In our tests on 28 metals, its plasma frequencies missed the measured ones by 13% in the median and were mostly too high, most of all in the magnets Fe and FeSn, at 1.7 and 2.6 times the measured."}, "notes": ["BoltzTraP2 interpolated the bands from 413 irreducible k-points. The sums over the Fermi surface are at 300 K, without spin–orbit coupling. The plasma frequency is Drude's, unscreened. All electrons are taken to have one mean free path λ, which isn't calculated. Correlations that make electrons heavier are left out.", "These are the figures of the magnetic order that is given, and can change much with that order.", "The remaining notes are on the crystal's structure and ground state.", "r²SCAN can give a metal moments that are too large, or that the real one lacks, and can choose the wrong order."], "caution": "The crystal's structure or ground state is in some doubt; see the notes after the results.", "values": {"plasma_frequency_eV": 2.09, "rms_fermi_velocity_1e5_m_per_s": 2.15, "resistivity_times_mean_free_path_1e-16_ohm_m2": 27.1, "spin_polarisation_of_current_percent": -99}, "structure": {"cell": {"a": 7.812}, "sites": [["Sr", "8c", 0.25, 0.25, 0.25], ["Ga", "4a", 0, 0, 0], ["Ti", "4b", 0.5, 0.5, 0.5], ["O", "24e", 0.2511, 0, 0]], "relaxed_in": "r²SCAN", "starting_structure": "a calculated one from the Alexandria database"}, "ground_state": {"method": "r²SCAN", "program": "dft", "energy_above_hull_meV_per_atom": 69, "magnetic_order": "ferromagnetic", "kind_of_order_is_decided_in_this_method": false}, "notes_on_the_results": {"notes": ["The mean plasma frequency is 0.15 eV for the majority spin and 2.09 eV for the minority spin, which add in squares. In these sums the two spins have 0.01 and 0.42 states per eV and atom, with root-mean-square velocities of 0.86 and 2.18 × 10⁵ m/s. With one relaxation time, the current's spin polarisation is 99%, in favour of the minority spin.", "The remaining notes are on the crystal's structure and ground state.", "The magnetic order is undecided, since the lowest states are too close to rank with confidence.", "The crystal's carriers and moments are those of holes in its anions' p bands. A functional without exact exchange spreads such holes too far, and so can a hybrid on the same symmetric structure. A real crystal would probably trap them, on single anions or in bonds between two, and not be a magnetic metal."]}, "run_times": {"this_property": ["r²SCAN single point with band energies (10 atoms, 9×9×9 k-mesh, bands at 35 k-points, spin-polarised): 11 s on 4 vCPUs (AMD EPYC).", "r²SCAN single point with band energies, 6 runs (10 atoms, 9×9×9 k-mesh, spin-polarised): from 8 s (bands at 72 k-points) to 18 s (bands at 320 k-points) on 16 vCPUs (Intel Xeon), summing to 79 s.", "BoltzTraP2, band interpolation and Boltzmann transport, 4 runs (10 atoms, 12 bands): from 4 s (35 irreducible k-points) to 9 s (413 irreducible k-points) on 4 vCPUs (AMD EPYC), summing to 24 s.", "Together these used 23 vCPU-minutes."]}}